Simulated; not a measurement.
{"material": "amorphous SiO₂/largely crystalline HfO₂ with an oxide layer of 50% Ag and 50% V", "family": "dipole layers between amorphous silica and largely crystalline hafnia", "design": {"dopant": "Ag", "codopant": "V", "share": 50}, "added_cations_1e14_per_cm2": {"Ag": 3.63, "V": 3.63}, "method": "Learned potentials made this structure. NEP89 quenched the two films, and PET-MAD relaxed them, and then, with every mass set to 25 u, melted the middle of the stack at 5000 K, held it at 3200 K for 4.5 ps, cooled it to 1400 K in 9 ps and then to 100 K, and relaxed it. r²SCAN at 500 eV (PAW, Γ point, dipole correction) then relaxed it for up to 12 steps, towards 0.12 eV/Å. Atoms tagged 0 stayed where the potentials put them, and those tagged 2 moved as one body. The undoped stacks' and crystalline oxides' values were calculated beforehand in the DFT code, with the same PAW files. A threshold shift is the vacuum step of a blank, which is the same stack with a layer of HfO₂, less this stack's.", "check_against_measurements": "This method missed its check: for six elements, differences between mean shifts were 0.32 V off, where 0.25 was allowed and predicting no change gives 0.44. That supports a large change's direction, and not its size. The other quantities are unchecked. No measured shift was compared for Ag. No measured shift was compared for V.", "limits": "There is no silicon channel, gate metal or fixed charge, and the layer was put at the interface by hand. The potentials have no explicit long-range electrostatics. PET-MAD's energies favour large dipoles more than r²SCAN's do, so it probably exaggerates differences between layers. The slab's free faces can set its gap. The melt's height is fixed by an assumed volume for each oxide, which the added thickness mostly repeats.", "note": "This is one small glass. Its step scatters from glass to glass by 0.6 to 1.2 V, depending on the layer, so only the mean of many is a prediction. A state's shares are as the DFT code divides it among the atoms, and another division would give other shares.", "zero_of_the_shifts": "The blank only adds HfO₂ to HfO₂, which should shift nothing, yet its vacuum step lies 0.26 ± 0.05 V from that of the stack with no layer, for an unknown cause. So the zero of these shifts is unsure by about that much, and those from the blank were mostly more negative than the measured ones.", "threshold_shift_of_all_cells_V": {"mean": -0.588, "standard_error": 0.077, "cells": 123, "mean_from_the_stack_with_no_layer": -0.32}, "r2SCAN": {"vacuum_step_hafnia_less_silica_eV": 0.281, "slab_gap_eV": 2.351, "highest_filled_state_shares": {"Si": 0.01, "O": 0.34, "Hf": 0.0, "V": 0.03, "Ag": 0.61}, "lowest_empty_state_shares": {"Si": 0.0, "O": 0.27, "Hf": 0.01, "V": 0.7, "Ag": 0.02}, "threshold_shift_V": -1.529, "largest_force_left_eV_per_angstrom": 0.102, "dopants": {"Ag": {"effective_coordination_number": 3.0, "oxygen_bond_angstrom": 2.328, "share_of_its_oxygens_on_Si": 0.42, "share_of_its_oxygens_on_Hf": 0.42}, "V": {"effective_coordination_number": 3.77, "oxygen_bond_angstrom": 1.704, "share_of_its_oxygens_on_Si": 0.0, "share_of_its_oxygens_on_Hf": 0.57}}, "Si_O_Si_bridges": 47, "oxygens_on_one_Si": 2, "O_O_bonds": 0}, "structure_from_the_learned_potentials": {"cell_angstrom": [10.5, 10.5, 29.0], "elements": "Si O O O O O O Si O Si O O Si O Si Si O O O O O O O Si O Si Si Si O Si O O Si O Si O O O Si Si O O O O O O Si Si O O O O O O Si Si O O O O O Si Si O O O O Si O Si O Si Hf O O Hf O O Hf Hf Hf O O Hf O O Hf O O O O O O Hf Hf O O Hf O O O O O O O O Hf O O Hf O O Hf Hf O O Hf O O O O O O Hf O Hf O O O Hf O O O Hf Hf Hf Hf O O O O O Hf Hf O O O V O Ag Ag O O Ag V O Ag O V O O V O O", "tags": "11101010101011101001100101010110001111101001011000011100110100110100000121111222111222112121221211121112111222122122121122212111121221212121222211111111111111111111", "positions_angstrom": [[7.416, 4.302, 11.852], [2.734, 10.275, 10.968], [1.014, 5.756, 12.956], [4.388, 4.452, 5.977], [2.358, 7.682, 11.594], [7.135, 4.186, 5.91], [9.9, 1.64, 11.236], [8.097, 5.47, 6.286], [6.941, 2.759, 12.079], [2.338, 1.19, 5.722], [6.458, 1.415, 9.732], [5.652, 2.505, 7.355], [5.762, 7.518, 9.517], [7.187, 6.74, 9.594], [10.248, 5.34, 12.019], [0.326, 8.301, 8.347], [8.227, 8.702, 11.681], [5.387, 7.601, 7.955], [7.51, 8.94, 6.888], [6.597, 0.126, 12.094], [3.772, 6.237, 13.028], [2.685, 3.723, 7.69], [7.8, 0.941, 7.479], [0.555, 2.64, 10.817], [9.202, 10.196, 5.333], [6.173, 1.52, 11.376], [0.176, 9.542, 5.664], [2.182, 6.94, 13.047], [9.549, 5.746, 5.585], [3.168, 1.345, 10.988], [9.867, 6.68, 11.186], [5.148, 8.707, 5.693], [6.307, 1.23, 8.126], [0.181, 9.492, 7.279], [1.81, 8.969, 10.834], [6.187, 5.304, 12.281], [9.51, 8.423, 9.307], [4.76, 6.708, 10.516], [7.348, 5.25, 8.994], [5.132, 10.328, 5.95], [8.801, 4.768, 12.598], [1.743, 5.409, 5.75], [5.978, 4.854, 8.191], [1.977, 2.265, 11.575], [0.517, 6.892, 7.556], [3.412, 1.818, 9.436], [5.119, 6.535, 12.117], [0.481, 6.482, 5.982], [0.49, 7.967, 5.197], [2.345, 2.781, 5.264], [3.814, 0.568, 5.404], [6.046, 8.983, 10.154], [1.627, 8.583, 9.265], [0.284, 4.212, 11.019], [2.765, 4.144, 6.119], [6.256, 7.944, 6.624], [7.682, 4.303, 10.235], [5.847, 7.952, 12.542], [8.501, 5.274, 7.861], [4.59, 1.651, 11.667], [6.557, 0.323, 5.287], [7.849, 10.387, 6.218], [6.653, 9.074, 11.674], [0.28, 9.203, 11.431], [1.267, 0.123, 5.092], [0.868, 2.501, 9.21], [5.297, 0.058, 7.575], [2.272, 2.344, 8.435], [1.971, 1.234, 7.305], [5.749, 4.013, 6.801], [7.004, 6.656, 6.006], [9.55, 8.223, 10.938], [9.967, 2.175, 23.473], [7.14, 0.371, 20.245], [9.866, 3.756, 19.526], [0.398, 5.634, 19.735], [3.673, 3.784, 16.553], [3.57, 3.924, 23.899], [2.127, 7.423, 22.378], [4.718, 5.672, 23.465], [3.079, 4.104, 18.57], [4.625, 0.428, 19.902], [1.827, 5.723, 18.292], [9.966, 5.674, 23.481], [5.967, 5.673, 21.88], [6.009, 0.422, 23.847], [0.588, 2.1, 19.725], [9.123, 3.479, 16.469], [8.818, 7.426, 23.908], [1.844, 7.416, 20.216], [8.821, 0.431, 23.907], [9.86, 0.391, 20.044], [8.819, 3.923, 23.903], [4.716, 9.17, 23.471], [8.43, 7.457, 18.662], [0.717, 9.168, 21.896], [6.417, 3.715, 16.659], [8.28, 4.138, 18.187], [1.985, 9.171, 18.287], [0.76, 3.926, 23.846], [7.114, 7.435, 20.263], [7.104, 4.013, 20.191], [6.161, 7.563, 16.168], [3.245, 9.171, 22.084], [3.486, 7.445, 16.441], [7.606, 2.17, 18.543], [3.135, 7.386, 18.584], [8.497, 2.176, 22.084], [0.761, 0.425, 23.846], [7.383, 7.425, 22.374], [9.575, 5.836, 18.153], [3.569, 7.423, 23.898], [9.968, 9.174, 23.483], [5.753, 5.675, 19.77], [8.496, 9.177, 22.096], [3.241, 5.673, 22.082], [8.497, 0.287, 18.484], [0.724, 2.174, 21.89], [4.583, 9.182, 17.972], [7.097, 5.828, 18.28], [0.715, 5.678, 21.894], [3.248, 2.172, 22.089], [6.01, 3.93, 23.846], [5.982, 2.156, 19.766], [3.57, 0.421, 23.902], [3.177, 0.405, 18.476], [4.626, 3.755, 19.812], [2.239, 2.219, 18.443], [8.35, 0.688, 16.401], [7.384, 0.426, 22.379], [9.731, 9.034, 18.142], [8.495, 5.676, 22.093], [6.009, 7.419, 23.842], [5.801, 9.207, 19.785], [7.38, 3.926, 22.374], [0.518, 9.155, 19.773], [4.716, 2.173, 23.478], [4.787, 9.548, 14.889], [5.97, 2.179, 21.895], [4.949, 1.902, 14.924], [0.76, 7.425, 23.856], [5.97, 9.169, 21.889], [2.132, 3.922, 22.373], [2.133, 0.422, 22.375], [7.216, 9.163, 18.333], [0.126, 1.514, 15.019], [9.822, 7.422, 20.126], [4.858, 8.467, 16.297], [1.889, 7.906, 14.227], [1.134, 8.772, 16.048], [0.31, 0.531, 13.111], [4.594, 7.536, 19.994], [1.898, 0.374, 20.19], [9.215, 0.628, 9.429], [9.616, 1.825, 16.271], [4.337, 5.729, 18.324], [3.959, 5.549, 15.235], [2.955, 0.456, 16.365], [3.786, 0.51, 14.89], [4.936, 1.784, 17.857], [1.802, 3.978, 20.244], [5.086, 2.795, 16.438], [10.296, 1.448, 17.873], [2.75, 0.546, 13.662]]}, "structure_after_r2SCAN": {"cell_angstrom": [10.5, 10.5, 29.0], "elements": "Si O O O O O O Si O Si O O Si O Si Si O O O O O O O Si O Si Si Si O Si O O Si O Si O O O Si Si O O O O O O Si Si O O O O O O Si Si O O O O O Si Si O O O O Si O Si O Si Hf O O Hf O O Hf Hf Hf O O Hf O O Hf O O O O O O Hf Hf O O Hf O O O O O O O O Hf O O Hf O O Hf Hf O O Hf O O O O O O Hf O Hf O O O Hf O O O Hf Hf Hf Hf O O O O O Hf Hf O O O V O Ag Ag O O Ag V O Ag O V O O V O O", "tags": "11101010101011101001100101010110001111101001011000011100110100110100000121111222111222112121221211121112111222122122121122212111121221212121222211111111111111111111", "positions_angstrom": [[7.442, 4.265, 11.839], [2.736, 10.265, 10.937], [1.029, 5.746, 12.941], [4.388, 4.452, 5.977], [2.389, 7.694, 11.632], [7.135, 4.186, 5.91], [9.944, 1.592, 11.27], [8.097, 5.47, 6.286], [6.978, 2.719, 12.065], [2.338, 1.19, 5.722], [6.469, 1.394, 9.73], [5.652, 2.505, 7.355], [5.761, 7.498, 9.516], [7.19, 6.726, 9.59], [10.264, 5.321, 12.014], [0.326, 8.301, 8.347], [8.229, 8.666, 11.665], [5.387, 7.601, 7.955], [7.51, 8.94, 6.888], [6.595, 0.086, 12.091], [3.791, 6.143, 12.99], [2.685, 3.723, 7.69], [7.8, 0.941, 7.479], [0.582, 2.607, 10.843], [9.202, 10.196, 5.333], [6.188, 1.486, 11.38], [0.176, 9.542, 5.664], [2.241, 6.885, 13.056], [9.549, 5.746, 5.585], [3.188, 1.329, 10.975], [9.876, 6.65, 11.165], [5.148, 8.707, 5.693], [6.307, 1.23, 8.126], [0.181, 9.492, 7.279], [1.82, 8.949, 10.84], [6.204, 5.254, 12.242], [9.512, 8.408, 9.301], [4.764, 6.665, 10.496], [7.353, 5.238, 8.996], [5.132, 10.328, 5.95], [8.817, 4.745, 12.588], [1.743, 5.409, 5.75], [5.978, 4.854, 8.191], [2.01, 2.243, 11.589], [0.517, 6.892, 7.556], [3.421, 1.818, 9.425], [5.129, 6.476, 12.096], [0.481, 6.482, 5.982], [0.49, 7.967, 5.197], [2.345, 2.781, 5.264], [3.814, 0.568, 5.404], [6.043, 8.96, 10.154], [1.628, 8.557, 9.27], [0.301, 4.179, 11.031], [2.765, 4.144, 6.119], [6.256, 7.944, 6.624], [7.705, 4.276, 10.219], [5.855, 7.893, 12.52], [8.501, 5.274, 7.861], [4.609, 1.635, 11.649], [6.557, 0.323, 5.287], [7.849, 10.387, 6.218], [6.655, 9.032, 11.674], [0.288, 9.171, 11.429], [1.267, 0.123, 5.092], [0.882, 2.489, 9.229], [5.297, 0.058, 7.575], [2.272, 2.344, 8.435], [1.971, 1.234, 7.305], [5.749, 4.013, 6.801], [7.004, 6.656, 6.006], [9.556, 8.196, 10.928], [10.313, 1.887, 23.559], [7.49, 0.086, 20.32], [10.215, 3.47, 19.628], [0.758, 5.352, 19.828], [3.939, 3.532, 16.609], [3.915, 3.636, 23.986], [2.472, 7.135, 22.464], [5.063, 5.384, 23.552], [3.438, 3.81, 18.656], [4.974, 0.145, 19.972], [2.176, 5.427, 18.371], [10.311, 5.387, 23.568], [6.313, 5.385, 21.967], [6.355, 0.134, 23.933], [0.941, 1.818, 19.816], [9.428, 3.21, 16.56], [9.163, 7.138, 23.994], [2.191, 7.118, 20.3], [9.166, 0.143, 23.994], [10.208, 0.118, 20.127], [9.164, 3.635, 23.989], [5.062, 8.882, 23.558], [8.789, 7.17, 18.755], [1.062, 8.88, 21.982], [6.693, 3.429, 16.669], [8.632, 3.857, 18.312], [2.352, 8.888, 18.398], [1.106, 3.638, 23.932], [7.464, 7.144, 20.344], [7.46, 3.732, 20.265], [6.428, 7.337, 16.2], [3.59, 8.883, 22.17], [3.746, 7.197, 16.52], [7.924, 1.886, 18.613], [3.474, 7.086, 18.666], [8.842, 1.888, 22.17], [1.106, 0.137, 23.932], [7.728, 7.137, 22.461], [9.93, 5.545, 18.257], [3.915, 7.135, 23.985], [10.314, 8.886, 23.569], [6.107, 5.395, 19.852], [8.841, 8.889, 22.183], [3.587, 5.385, 22.169], [8.841, 0.004, 18.566], [1.069, 1.886, 21.977], [4.948, 8.939, 18.011], [7.444, 5.541, 18.357], [1.061, 5.39, 21.98], [3.594, 1.884, 22.176], [6.356, 3.642, 23.933], [6.316, 1.868, 19.847], [3.915, 0.133, 23.989], [3.518, 0.13, 18.558], [4.982, 3.47, 19.901], [2.589, 1.931, 18.536], [8.705, 0.407, 16.488], [7.729, 0.138, 22.466], [10.095, 8.762, 18.236], [8.84, 5.388, 22.179], [6.355, 7.131, 23.928], [6.153, 8.925, 19.863], [7.726, 3.638, 22.46], [0.869, 8.878, 19.871], [5.062, 1.885, 23.565], [5.005, 9.272, 14.904], [6.316, 1.891, 21.982], [5.201, 1.609, 14.976], [1.105, 7.137, 23.942], [6.316, 8.881, 21.975], [2.477, 3.635, 22.46], [2.478, 0.134, 22.462], [7.573, 8.871, 18.415], [0.442, 1.331, 15.077], [10.172, 7.144, 20.218], [5.123, 8.228, 16.343], [2.024, 7.778, 14.305], [1.399, 8.589, 16.198], [0.484, 0.386, 13.158], [4.94, 7.272, 20.056], [2.248, 0.091, 20.275], [9.169, 0.707, 9.466], [9.952, 1.572, 16.364], [4.685, 5.442, 18.417], [3.781, 5.305, 15.274], [3.209, 0.173, 16.42], [4.017, 0.246, 14.932], [5.242, 1.542, 17.921], [2.156, 3.698, 20.327], [5.357, 2.532, 16.481], [10.652, 1.193, 17.953], [2.98, 0.333, 13.697]]}, "run_times": ["melt and quench of 2 cells with the learned potential PET-MAD, 64 runs (164 atoms): 2,254 to 5,257 s each on 4 vCPUs (AMD EPYC, Intel Xeon).", "r²SCAN relaxation, 126 runs (164 atoms): 85 to 1,202 s each on 16 vCPUs (AMD EPYC, Intel Xeon).", "HSE06 single point, 4 runs (164 atoms): 884 to 1,703 s each on 16 vCPUs (Intel Xeon)."]}